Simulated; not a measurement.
{"formula": "Mg3Al2Si3O12", "space_group": "Ia-3d", "property": "formation and cohesive energy", "units": {"formation energy": "eV per atom", "cohesive energy": "eV per atom"}, "notes": ["The measured volume is a single paper's, mostly at room temperature, and other papers' can differ from it by 1 or 2%.", "These energies are for 0 K, without zero-point motion, and without spin–orbit coupling unless their method names it.", "The starting structure is a measured one from the Crystallography Open Database, with 80 atoms in the primitive cell.", "A method without structure_from relaxed the crystal itself. Its time sums all of its runs on this crystal, with any search of magnetic orders. A method with structure_from starts from that ground state, whose runs its time leaves out, and so does one with relaxed_again_from, which then relaxes the crystal by its own method. Runs on elements and free atoms, which many crystals share, are mostly left out too. Machines differ, so like runs' times can differ severalfold. K-points are counted before symmetry."], "calculated": {"the local density approximation": [{"method": "LDA", "program": "our DFT code", "notes": ["Its PAW files were made for PBE, and in tests two programs' LDA formation energies typically differed by 0.01 eV per atom, and by 0.02 in oxides."], "values": {"formation energy": -3.222}, "volume_above_measured_percent": -2.7, "vCPU_hours": 0.41, "longest_run": "Our DFT code, LDA single point (80 atoms, 4×4×4 k-mesh): 19 s on 16 vCPUs (Intel Xeon)"}], "GGAs": [{"method": "BLYP", "program": "our DFT code", "values": {"formation energy": -2.947}, "volume_above_measured_percent": 5.1, "vCPU_hours": 0.32, "longest_run": "Our DFT code, BLYP single point (80 atoms, 3×3×3 k-mesh, spin-polarised): 14 s on 16 vCPUs (AMD EPYC)"}, {"method": "PBE", "program": "VASP 6.6.1", "values": {"formation energy": -2.817}, "volume_above_measured_percent": 3.1}, {"method": "PBE", "program": "our DFT code", "values": {"formation energy": -2.818}, "volume_above_measured_percent": 3.1, "vCPU_hours": 0.39, "longest_run": "Our DFT code, PBE single point with band energies (80 atoms, 3×3×3 k-mesh, bands at 8 k-points): 31 s on 16 vCPUs (Intel Xeon)"}, {"method": "PBEsol", "program": "our DFT code", "values": {"formation energy": -2.925}, "volume_above_measured_percent": 0.3, "vCPU_hours": 0.38, "longest_run": "Our DFT code, PBEsol single point with band energies (80 atoms, 3×3×3 k-mesh, bands at 11 k-points): 23 s on 16 vCPUs (Intel Xeon)"}, {"method": "PBEsol", "program": "VASP 6.6.1", "values": {"formation energy": -2.927}, "volume_above_measured_percent": 0.5}, {"method": "revPBE", "program": "our DFT code", "values": {"formation energy": -2.654}, "volume_above_measured_percent": 5.2, "vCPU_hours": 0.35, "longest_run": "Our DFT code, revPBE single point with band energies (80 atoms, 3×3×3 k-mesh, bands at 8 k-points): 19 s on 16 vCPUs (Intel Xeon)"}, {"method": "RPBE", "program": "our DFT code", "values": {"formation energy": -2.635}, "volume_above_measured_percent": 5.9, "vCPU_hours": 0.33, "longest_run": "Our DFT code, RPBE single point with band energies (80 atoms, 3×3×3 k-mesh, bands at 4 k-points): 18 s on 16 vCPUs (Intel Xeon)"}], "GGAs with dispersion forces": [{"method": "BEEF-vdW", "program": "VASP 6.6.1", "values": {"formation energy": -2.863}, "volume_above_measured_percent": 3.3}, {"method": "optB86b-vdW", "program": "VASP 6.6.1", "values": {"formation energy": -3.026}, "volume_above_measured_percent": 1.4}, {"method": "optB88-vdW", "program": "VASP 6.6.1", "values": {"formation energy": -3.109}, "volume_above_measured_percent": 1.8}, {"method": "PBE+D3", "program": "our DFT code", "values": {"formation energy": -2.914}, "volume_above_measured_percent": 0.7, "vCPU_hours": 0.31, "longest_run": "Our DFT code, PBE+D3 single point with band energies (80 atoms, 3×3×3 k-mesh, bands at 22 k-points): 16 s on 16 vCPUs (AMD EPYC)"}, {"method": "rev-vdW-DF2", "program": "VASP 6.6.1", "values": {"formation energy": -3.014}, "volume_above_measured_percent": 1.5}, {"method": "revPBE+D3", "program": "our DFT code", "values": {"formation energy": -2.846}, "volume_above_measured_percent": 0.4, "vCPU_hours": 0.6, "longest_run": "Our DFT code, revPBE+D3 relaxation (80 atoms, 3×3×3 k-mesh, 6 steps): 37 s on 16 vCPUs (AMD EPYC)"}, {"method": "rVV10", "program": "VASP 6.6.1", "values": {"formation energy": -3.009}, "volume_above_measured_percent": 3.3}, {"method": "vdW-DF-cx", "program": "VASP 6.6.1", "values": {"formation energy": -2.979}, "volume_above_measured_percent": 1.2}, {"method": "vdW-DF2", "program": "VASP 6.6.1", "values": {"formation energy": -3.104}, "volume_above_measured_percent": 5.8}, {"method": "vdW-DF3-opt2", "program": "VASP 6.6.1", "values": {"formation energy": -3.049}, "volume_above_measured_percent": 1.1}], "meta-GGAs": [{"method": "LAK", "program": "VASP 6.6.1", "values": {"formation energy": -3.092}, "volume_above_measured_percent": 0.4}, {"method": "MS2", "program": "VASP 6.6.1", "values": {"formation energy": -2.936}, "volume_above_measured_percent": -0.6}, {"method": "revTPSS", "program": "VASP 6.6.1", "notes": ["In our tests this functional took one or more elements, which it isn't run on, to energies that seem too low by over 0.1 eV per atom. A compound could do the same."], "values": {"formation energy": -2.917}, "volume_above_measured_percent": 1.0}, {"method": "r²SCAN", "program": "our DFT code", "values": {"formation energy": -3.112, "cohesive energy": 6.13}, "volume_above_measured_percent": -0.1, "vCPU_hours": 0.4, "longest_run": "Our DFT code, r²SCAN single point with band energies (80 atoms, 3×3×3 k-mesh, bands at 22 k-points): 23 s on 16 vCPUs (Intel Xeon)"}, {"method": "r²SCAN", "program": "VASP 6.6.1", "values": {"formation energy": -3.119, "cohesive energy": 6.12}, "volume_above_measured_percent": -0.4}, {"method": "r²SCAN", "program": "ABINIT 10.8.3", "notes": ["With this program's PAW files, the formation energies of some oxides, nitrides and fluorides lay 0.04 to 0.07 eV per atom from another program's in tests."], "values": {"formation energy": -3.121}, "volume_above_measured_percent": -0.3}, {"method": "r²SCAN+D3", "program": "our DFT code", "values": {"formation energy": -3.159}, "volume_above_measured_percent": -1.2, "vCPU_hours": 0.55, "longest_run": "Our DFT code, r²SCAN+D3 single point (80 atoms, 3×3×3 k-mesh, spin-polarised): 40 s on 16 vCPUs (AMD EPYC)"}, {"method": "r²SCAN+D4", "program": "our DFT code", "values": {"formation energy": -3.161}, "volume_above_measured_percent": -0.9, "vCPU_hours": 0.38, "longest_run": "Our DFT code, r²SCAN+D4 single point with band energies (80 atoms, 3×3×3 k-mesh, bands at 22 k-points): 18 s on 16 vCPUs (AMD EPYC)"}, {"method": "r²SCAN+rVV10", "program": "our DFT code", "values": {"formation energy": -3.169, "cohesive energy": 6.25}, "volume_above_measured_percent": -0.8, "vCPU_hours": 0.5, "longest_run": "Our DFT code, r²SCAN+rVV10 single point (80 atoms, 3×3×3 k-mesh, spin-polarised): 41 s on 16 vCPUs (AMD EPYC)"}, {"method": "SCAN", "program": "VASP 6.6.1", "values": {"formation energy": -3.151}, "volume_above_measured_percent": -1.0}], "hybrid functionals": [{"method": "B3LYP", "program": "our DFT code", "values": {"formation energy": -3.113}, "volume_above_measured_percent": 1.7, "vCPU_hours": 1.2, "longest_run": "Our DFT code, B3LYP relaxation (80 atoms, 2×2×2 k-mesh, 6 steps): 2.1 min on 16 vCPUs (AMD EPYC)"}, {"method": "HSE06", "program": "our DFT code", "values": {"formation energy": -2.962}, "volume_above_measured_percent": -0.2, "vCPU_hours": 1.0, "longest_run": "Our DFT code, HSE06 relaxation (80 atoms, 2×2×2 k-mesh, 4 steps): 62 s on 16 vCPUs (AMD EPYC)"}, {"method": "HSE06", "program": "VASP 6.6.1", "values": {"formation energy": -2.965}, "volume_above_measured_percent": -0.3}, {"method": "HSE06+D3", "program": "our DFT code", "values": {"formation energy": -3.053}, "volume_above_measured_percent": -2.6, "vCPU_hours": 1.3, "longest_run": "Our DFT code, HSE06+D3 relaxation (80 atoms, 2×2×2 k-mesh, 6 steps): 74 s on 16 vCPUs (AMD EPYC)"}, {"method": "HSEsol", "program": "our DFT code", "values": {"formation energy": -3.063}, "volume_above_measured_percent": -2.1, "vCPU_hours": 4.0, "longest_run": "Our DFT code, HSEsol relaxation (80 atoms, 2×2×2 k-mesh, 4 steps): 10 min on 16 vCPUs (Intel Xeon)"}, {"method": "PBE0", "program": "our DFT code", "values": {"formation energy": -2.975}, "volume_above_measured_percent": -0.2, "vCPU_hours": 1.1, "longest_run": "Our DFT code, PBE0 relaxation (80 atoms, 2×2×2 k-mesh, 4 steps): 2.3 min on 16 vCPUs (Intel Xeon)"}, {"method": "r²SCAN0", "program": "our DFT code", "values": {"formation energy": -3.177}, "volume_above_measured_percent": -2.0, "vCPU_hours": 1.1, "longest_run": "Our DFT code, r²SCAN0 relaxation (80 atoms, 2×2×2 k-mesh, 6 steps): 93 s on 16 vCPUs (AMD EPYC)"}, {"method": "r²SCANh", "program": "our DFT code", "values": {"formation energy": -3.139}, "volume_above_measured_percent": -0.9, "vCPU_hours": 1.1, "longest_run": "Our DFT code, r²SCANh relaxation (80 atoms, 2×2×2 k-mesh, 5 steps): 97 s on 16 vCPUs (AMD EPYC)"}]}, "without_a_value": [{"methods": ["AM05 in VASP"], "why": "It ran, and gave no value of this that we count. Its report says: Elemental O couldn't be calculated in AM05, so there is no formation energy."}, {"methods": ["r²SCAN-L in VASP"], "why": "Our set-up doesn't run it."}, {"methods": ["OFR2 in VASP"], "why": "Our set-up doesn't run it."}]}